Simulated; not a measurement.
{"formula": "Nb4Cr3Ru", "space_group": "Pmmm", "property": "magnetic moments under pressure", "method": {"name": "r²SCAN, from cells of slightly less and more volume with the shape and atoms relaxed, at 0 K", "program": "dft", "known_error": "In our tests of r²SCAN on three strongly magnetic metals, the net moment's fall with pressure was within 12% of the measured one in two of them, but three times too small in YFe₂, and in 29 crystals whose d ln m/d ln V was 1 or more, another meta-GGA found no magnetic order in half, and typically differed by a factor of two in the rest."}, "notes": ["The remaining notes are on the crystal's structure and ground state.", "r²SCAN puts the magnetic metals Cr, Fe and Co too low in energy beside many of their compounds, so one that has been made can seem unstable, most of all where that element is among its competing phases.", "r²SCAN can give a metal moments that are too large, or that the real one lacks, and can choose the wrong order."], "structure": {"cell": {"a": 3.11, "b": 4.438, "c": 8.747}, "sites": [["Nb", "1a", 0, 0, 0], ["Nb", "1c", 0, 0, 0.5], ["Nb", "2r", 0, 0.5, 0.244], ["Cr", "1f", 0.5, 0.5, 0], ["Cr", "2s", 0.5, 0, 0.2503], ["Ru", "1h", 0.5, 0.5, 0.5]], "relaxed_in": "r²SCAN", "starting_structure": "a guess, made by putting other elements into a known structure and scaling its cell"}, "values": {"log_moment_slope_with_log_volume": 4.99, "hydrostatic_bulk_modulus_GPa": 204}, "ground_state": {"method": "r²SCAN", "program": "dft", "energy_above_hull_meV_per_atom": 126, "magnetic_order": "ferromagnetic"}, "notes_on_the_results": {"notes": ["With 2% less and more volume (steps of 0.02 in ln V), and the shape and atoms relaxed, in the same magnetic order, the pressure changes by +4.28 and −3.89 GPa, which is a bulk modulus of 204 GPa. Each 1% of volume changes a by 0.35%, b by 0.33% and c by 0.33%.", "The integral of the spin density's size, which is 0.58 μB per atom, changes by −9.66% when squeezed and by +10.31% when stretched, so d ln m/d ln V is 4.99. The net moment changes by −0.080 and +0.071 μB per formula unit."]}, "run_times": {"this_property": ["r²SCAN relaxation in a fixed cell, 8 runs (8 atoms, 704 k-points, spin-polarised): from 13 s (2 steps) to 27 s (1 step) on 16 vCPUs, summing to 2.6 min."]}}